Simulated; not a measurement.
{"property": "adsorption energy", "adsorbate": "SiMeCl3", "adsorbate_name": "trichloro(methyl)silane", "adsorbate_formula": "CH3Cl3Si", "surface": "amorphous SiO₂ with 4.1 OH per nm²", "series": ["Adsorption of the methylchlorosilanes on amorphous SiO₂ with 4.1 OH per nm², changing the number of Cl", "Adsorption of SiMeCl3 on hydroxylated amorphous oxides, changing the oxide", "Adsorption of SiMeCl3 on hydroxylated SiO₂, changing its form and face", "Adsorption of SiMeCl3 on the metals, nitrides and oxides that meet in selective deposition, changing the surface"], "definition": "The energy of the slab with one adsorbate, less those of the relaxed clean slab and the free adsorbate, so that a negative one means binding. It has no zero-point, thermal or spin–orbit term.", "method": "Plane-wave PAW DFT, with a dipole correction and Gaussian smearing of 0.01 eV, extrapolated to none. r²SCAN+rVV10 relaxed the slabs at a cutoff of 570 eV with the Γ point. rev-vdW-DF2, RPBE-D3, HSE06-D3 and ωB97M-V are self-consistent single points on those structures, at 510 eV (570 for ωB97M-V). D3 is the dftd3 library's, with zero damping for RPBE and Becke–Johnson damping for HSE06. The free adsorbate is in a box, at Γ. The DFT code's cutoffs are the middle of a smooth edge, and its single points have its search for lower electronic states. The slab's runs have no spin, and that with the adsorbate was tested for a magnetic state.", "slab": "The slab was cut from a glass that the learned potential PET-MAD-S 1.6 quenched from the melt, and that r²SCAN+rVV10 relaxed to zero stress. Its lower part is held, and the cut bonds there are capped with H or OH. That potential chose which silanols to condense, and annealed the top, and r²SCAN+rVV10 then chose among several forms. Its cell has 60 O, 29 Si and 12 H, and one adsorbate on one side, which is 0.69 per nm².", "search": "The learned potential PET-MAD with D3 and another learned potential proposed poses from 240 starts and 48 further moves. DFT took a few steps in 10 trials, and went on to relax 4. The search was for the whole molecule, and didn't look for its reactions, whose products may lie much lower. Starts were put in contact, so a barrier may lie between the gas and a structure here.", "known_errors": "Against 14 measured energies of small molecules on hydroxylated silica, r²SCAN+rVV10 failed our check. It missed them by 0.51 eV on average (95% of their mean), mostly binding too strongly, and changes between like cases by 0.30 eV (326%). The other methods' errors in the energies were 83% in rev-vdW-DF2, 78% in RPBE-D3, 101% in HSE06-D3 and 93% in ωB97M-V. All but one of those cases set a powder against the best site of a small patch of glass, which has deep hollows and strained Si. They leave out additions across a Si–O bond, by a rule made after the first results. On quartz, the one crystal, r²SCAN+rVV10's error was 5%. None of those adsorbates had Cl or Si. In 76 adsorptions of molecules on silicon and, less often, its oxide and nitride, mostly weak ones, the mean differences from our values corrected to CCSD(T) were 8% (0.05 eV) for r²SCAN+rVV10, 10% for rev-vdW-DF2, 12% for ωB97M-V, 15% for RPBE-D3 and 17% for HSE06-D3. In 70 random cases, two searches that were at least as thorough as this one differed by over 0.05 eV in five (by up to 1.2 eV, or about 50%), and in a sixth only one of them found a minimum with the molecule whole. So a lower structure is missed in a few per cent or more. In 25 cases, 1.3 to 2 times the area moved the energy by 0.02 eV on average (1%), and 0.19 at most. In 27 cases on nine crystalline faces, a slab half as thick again moved it by 0.01 eV on average (1%) and 0.08 at most, but on rutile TiO₂(110) the thickness moved it by up to 0.3 eV (12%). ", "notes": ["This is one patch of 1.5 nm² of one glass, whose sites differ from each other and from other patches'. It has strained small rings, and hollows about 5 Å deep.", "The energies here count from a higher, metastable form."], "adsorption_energy_eV": {"r²SCAN+rVV10": -0.7, "rev-vdW-DF2": -0.66, "RPBE-D3": -0.69, "HSE06-D3": -0.86, "ωB97M-V": -0.74}, "agreement": "The 5 functionals agree on the sign. They span 0.20 eV, or 29% of r²SCAN+rVV10's value.", "log10_of_the_desorption_rate_per_s": {"about": "Only an estimate, which takes the binding energy for the barrier. Its prefactor of 1e16 per second is assumed, and could be off by two or three powers of ten. Each 0.1 eV of error in the energy is about another, and r²SCAN+rVV10 mostly binds too strongly, so the true rate is probably higher, and may lie outside the range. A reaction may come first.", "150 °C": {"r²SCAN+rVV10": 8, "range_over_the_functionals": [6, 8]}, "300 °C": {"r²SCAN+rVV10": 10, "range_over_the_functionals": [8, 10]}}, "in_r²SCAN+rVV10": {"geometry": {"about": "A bond here is a distance within 0.4 Å of the sum of two covalent radii, or 0.3 Å with H.", "binding": "No atom of it is within bonding distance of the surface. It accepts 1 hydrogen bond.", "hydrogen_bonds_ang": [{"surface O–H···Cl": 2.42}], "height_of_its_lowest_Cl_over_the_outermost_O_ang": -1.67, "its_most_changed_bonds_free_and_adsorbed_ang": {"Si–Cl": [[2.039, 2.066], [2.04, 2.033], [2.04, 2.043]], "Si–C": [[1.838, 1.831]], "C–H": [[1.091, 1.09], [1.091, 1.091], [1.091, 1.091]]}, "largest_move_in_the_slab_but_for_H_ang": {"O": 0.05}, "shortest_distance_to_its_periodic_images_ang": 8.46}, "parts_of_the_energy_eV": {"straining_the_slab": 0.02, "straining_the_adsorbate": 0.01, "joining_the_two_in_those_shapes": -0.73}, "rVV10's_term_within_the_whole_eV": -0.4, "bader_charges_e": {"net_on_the_adsorbate's_atoms": 0.03, "at_its_closest_bonds_before_and_after": {"surface H (which had bonds to 1 O)": [0.62, 0.63], "adsorbate Cl (which had bonds to 1 Si)": [-0.78, -0.77]}}, "dipole_of_the_free_adsorbate_debye": 1.95, "shift_of_the_vacuum_level_on_adsorption_eV": -0.24, "structure": {"about": "In Å, from the slab's nearest atom, with z along the outward normal.", "cell_ang": [[12.048, 0.0, 0.0], [-0.184, 12.041, 0.0], [0.0, 0.0, 32.0]], "adsorbate": ["Si 3.52 -0.58 0.26", "C 4.44 -1.58 1.49", "H 3.81 -1.77 2.36", "H 5.34 -1.07 1.80", "H 4.73 -2.54 1.05", "Cl 1.81 -1.59 -0.29", "Cl 4.63 -0.22 -1.41", "Cl 2.91 1.21 1.04"], "nearest_atoms_of_the_slab": ["H 0.00 0.00 0.00", "O 7.50 -1.96 0.27", "H 7.76 -1.02 0.13", "O 6.38 -3.98 -0.94", "O -0.64 -3.78 -0.15", "O 7.31 -1.96 -2.39", "O 1.86 -0.13 -3.30", "O -0.75 0.60 -0.07", "Si 7.56 -2.87 -1.04", "O 0.31 3.05 -0.49", "O 2.13 2.46 -2.20", "O 2.12 -2.80 -3.69", "H -0.70 -4.38 0.59", "O 4.29 2.31 -4.33"]}}, "orbital_levels_from_the_vacuum_eV": {"about": "A thin slab's edges differ from a thick crystal's, and may be those of either face. An empty level within 1.2 eV of the vacuum is left out.", "r²SCAN+rVV10": {"clean_slab_over_the_whole_zone": {"highest_filled": -8.15, "lowest_empty": -1.94}, "free_adsorbate": {"highest_filled": -8.11}, "with_the_adsorbate_on_the_mesh": {"highest_filled": -8.0, "lowest_empty": -1.7, "shares_of_those_on_the_adsorbate": [0.13, 0.05]}}, "HSE06": {"clean_slab_over_the_whole_zone": {"highest_filled": -9.09, "lowest_empty": -1.75}, "free_adsorbate": {"highest_filled": -8.78}, "with_the_adsorbate_on_the_mesh": {"highest_filled": -8.78, "lowest_empty": -1.48, "shares_of_those_on_the_adsorbate": [0.92, 0.06]}}}, "runs_below": "They are those on the slab with its adsorbate, and any that ran out of memory. The references' had like inputs, and are left out with their warnings. The first steps were stopped after six on purpose, which the DFT code can call a failure.", "run_times": ["relaxations with a learned potential, and not DFT (109 atoms): 40 s on one shared H100.", "search for poses with the learned potential PET-MAD-S 1.6.0 and D3 (109 atoms): 1,122 s on 16 vCPUs (Intel Xeon).", "r²SCAN+rVV10 first steps from several poses in the DFT code, 3 runs (109 atoms): 169 to 259 s each on 8 vCPUs (AMD EPYC).", "r²SCAN+rVV10 relaxation, 3 runs (109 atoms): 24 to 193 s each on 8 vCPUs (AMD EPYC, Intel Xeon).", "r²SCAN+rVV10 single point, 2 runs (109 atoms): 162 to 234 s each on 8 vCPUs (AMD EPYC, Intel Xeon).", "rev-vdW-DF2 and RPBE single points (109 atoms): 35 s on 8 vCPUs (AMD EPYC).", "HSE06 single point (109 atoms): 12 s on one H200.", "ωB97M-V single point (109 atoms): 17 s on one H200."]}